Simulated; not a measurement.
{"formula": "ThSe2Cl2", "space_group": "C2/m", "property": "electric field gradients and quadrupole couplings", "method": {"name": "r²SCAN+rVV10", "program": "dft", "known_error": "In our tests on 74 crystals, 83 quadrupole couplings of various elements lay typically 10% from the measured ones, and within 25% four times in five, though small ones can be far off."}, "notes": ["The gradients are for atoms at rest. Vzz is the tensor's principal value of largest size. A coupling is the size of eQVzz/h, for the isotope's tabulated quadrupole moment Q (Stone, IAEA, INDC(NDS)-0833, 2021). A site's number counts its element's sites in the structure's order.", "Spin–orbit coupling is left out, which can move the gradients at and beside Th. In our tests it moved some heavy elements' by next to nothing, and Bi's in Bi₂Se₃ by over half.", "We haven't compared a gradient at Th with measurement, so the known error doesn't cover it.", "The remaining notes are on the crystal's structure and ground state.", "The gap in r²SCAN+rVV10 is typically 20 to 30% too narrow, by our tests."], "caution": "Some of these results are doubtful; see the notes after them.", "values": {"sites": {"Th": {"Vzz_1e21_V_per_m2": -8.7, "asymmetry": 0.1, "isotope": "229Th", "quadrupole_coupling_size_MHz": 654, "highest_NQR_line_MHz": 196}, "Se1": {"Vzz_1e21_V_per_m2": 53.9, "asymmetry": 0.01}, "Se2": {"Vzz_1e21_V_per_m2": 54.9, "asymmetry": 0.02}, "Cl": {"Vzz_1e21_V_per_m2": 4.06, "asymmetry": 1.0, "isotope": "35Cl", "quadrupole_coupling_size_MHz": 8.02, "highest_NQR_line_MHz": 4.62}}}, "structure": {"cell": {"a": 6.933, "b": 13.336, "c": 6.804, "beta": 110.84}, "sites": [["Th", "4g", 0, 0.1477, 0], ["Se", "4i", 0.1476, 0, 0.3514], ["Se", "4i", 0.3442, 0, 0.1292], ["Cl", "8j", 0.2759, 0.2875, 0.2512]], "relaxed_in": "r²SCAN+rVV10", "starting_structure": "a calculated one from the Open Quantum Materials Database"}, "ground_state": {"method": "r²SCAN+rVV10", "program": "dft", "energy_above_hull_meV_per_atom": 31, "magnetic_order": "none"}, "notes_on_the_results": {"notes": ["By Löwdin's projections, Cl's p orbital along the axis of Vzz holds 1.72 electrons, and the two across it 1.82 each on average. These counts move charge from anions to cations, so they compare only between sites with like neighbours, and to about 0.03 electron. In our tests an imbalance of under 0.2 electron followed the gradient poorly.", "Where the asymmetry is near 1, Vzz's sign and axis say little.", "The remaining notes are on the crystal's structure and ground state.", "The crystal's relaxation moved far from the starting structure."]}, "run_times": {"this_property": ["r²SCAN+rVV10 single point with electric field gradients (10 atoms, 135 k-points): 14 s on 16 vCPUs (Intel Xeon).", "r²SCAN+rVV10 single point (10 atoms, 135 k-points): 16 s on 16 vCPUs (Intel Xeon).", "Together these used 8.0 vCPU-minutes."]}}